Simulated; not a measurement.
{"formula": "Sr2Ir5Ga4", "space_group": "Fmmm", "property": "optical response and colour of a metal", "method": {"name": "r²SCAN", "program": "dft", "known_error": "In our tests on 21 metals, its reflectance near 633 nm missed the measured one by 4 percentage points in the median, but by 19 to 28 in copper, TiN and AuAl₂, and in an earlier test by 38 in VN."}, "notes": ["The spectrum is that of independent particles, without local fields or spin–orbit coupling. The free electrons' damping isn't calculated, but taken as 0.1 eV. The transitions between bands are smeared by 0.1 eV, and their lifetimes, which would smooth peaks and dips, are left out.", "A reflectance is a flat surface's at normal incidence, and the colour is that of its mirror reflection in daylight. They and ε are means over polarisations. The film is free-standing and has that mean ε, and the sunlight is AM1.5G. The sphere is far smaller than the wavelength, and a value for a range is a mean over photon energy.", "The lowest plasmon is taken as the first energy at which ε₁ rises through zero with an ε₂ under 2, or under 5 if that zero is sharp. The strongest peak of energy loss can lie far higher. Over 8 eV ε₁ often grazes zero, so the plasmon can be many eV wide, and another zero could have counted. Its energy hasn't been tested against measurement."], "values": {"unscreened_plasma_energy_of_free_electrons_eV": 3.34, "least_unscreened_plasma_energy_over_polarisations_eV": 2.1, "polarisation_of_plasmon_and_onset": "along c", "lowest_plasmon_eV": 12.75, "interband_onset_eV": null, "reflectance_percent": {"450 nm": 46, "550 nm": 50, "633 nm": 57, "650 nm": 59}, "permittivity_at_633_nm": {"ε1": -5.9, "ε2": 12}, "interband_ε2": {"0.5 eV": 83, "0.75 eV": 55, "1 eV": 44, "1.25 eV": 28, "1.5 eV": 20, "2 eV": 12, "3 eV": 8.8, "5 eV": 5.5}, "plasmonic_quality_−ε1/ε2_at_633_nm": 0.47, "colour_CIELAB": {"L*": 77, "a*": 3, "b*": 5, "C*": 6}, "sunlight_absorbed_by_an_opaque_piece_percent": 41, "daylight_through_a_10_nm_film_percent": 38, "width_of_hyperbolic_range_eV": 0.0, "absorption_of_a_small_sphere_in_water_um2_per_um3": {"400 to 700 nm": 22, "700 to 1350 nm": 5.1}, "mean_interband_ε2_from_800_to_2500_nm": 43}, "structure": {"cell": {"a": 5.757, "b": 9.881, "c": 14.675}, "sites": [["Sr", "8i", 0, 0, 0.3729], ["Ir", "4a", 0, 0, 0], ["Ir", "8e", 0.25, 0.25, 0], ["Ir", "8f", 0.25, 0.25, 0.25], ["Ga", "16m", 0, 0.1594, 0.1302]], "relaxed_in": "r²SCAN", "starting_structure": "a calculated one from the Alexandria database"}, "ground_state": {"method": "r²SCAN", "program": "dft", "energy_above_hull_meV_per_atom": 62, "magnetic_order": "none"}, "notes_on_the_results": {"notes": ["The free electrons' plasma energy is 3.34 eV (2.6 along a, 2.1 along b and 4.7 along c). The plasmon is given for light polarised along c, where the crystal conducts best. That polarisation's ε₁ first rises through zero at 5.14 eV, but with an ε₂ of 4.8 that is too damped to count as a plasmon. With such a loss a zero counts only if its width is under a fifth of its energy, and this one's width is 3.85 eV. The lowest zero that is sharp, or has little loss, is the plasmon at 12.75 eV.", "For light polarised along c, the ε₂ of the transitions between bands is already over 1 at 0.3 eV, the lowest energy that is looked at, so no onset is given. A clear window, in which it stays under 1 just above the plasmon, is looked for only where the plasmon lies under 5 eV.", "At 633 nm, by axis, ε is −3.1 + 12i along a, 0.25 + 13i along b and −15 + 12i along c. Depending on the polarisation, it reflects 51% along a, 47% along b and 74% along c, a contrast of 28 points by the unrounded values.", "The absorption of a small sphere of it in water has no strong, clear peak between 0.5 and 5 eV, but rises to 57 μm² per μm³ by 5 eV. The sphere's plasmon needs ε₁ near −3.5 and a small ε₂.", "From 0.47 eV to 5.14 eV, ε₁ is negative for one polarisation and positive for another, and that is the widest of several such stretches. But to count as hyperbolic it has to be larger in size than ε₂ in both, and no such range is 0.05 eV wide. Within that stretch it comes nearest at 0.76 eV, where ε is 4.6 + 52i along a, 11 + 31i along b and −61 + 88i along c."]}, "run_times": {"this_property": ["r²SCAN single point with independent-particle optics (11 atoms, 300 k-points, 150-point k-mesh for the optics, 176 bands, k·p interpolation between the k-points): 3.1 min on 4 vCPUs (AMD EPYC)."]}}